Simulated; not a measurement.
{"formula": "HS2IO8", "space_group": "P2_1/c", "property": "electric field gradients and quadrupole couplings", "method": {"name": "r²SCAN+rVV10", "program": "dft", "known_error": "In our tests on 74 crystals, 83 quadrupole couplings of various elements lay typically 10% from the measured ones, and within 25% four times in five, though small ones can be far off."}, "notes": ["The gradients are for atoms at rest. Vzz is the tensor's principal value of largest size. A coupling is the size of eQVzz/h, for the isotope's tabulated quadrupole moment Q (Stone, IAEA, INDC(NDS)-0833, 2021). A site's number counts its element's sites in the structure's order.", "Spin–orbit coupling is left out, which can move the gradients at and beside I. In our tests it moved some heavy elements' by next to nothing, and Bi's in Bi₂Se₃ by over half.", "Our tests had no ²H. Where water or a CH₃, NH₃ or NH₄ group turns, a measured coupling is an average, and can be far smaller.", "The remaining notes are on the crystal's structure and ground state.", "The gap in r²SCAN+rVV10 is typically 20 to 30% too narrow, by our tests."], "caution": "Some of these results are doubtful; see the notes after them.", "values": {"sites": {"H": {"Vzz_1e21_V_per_m2": 2.6, "asymmetry": 0.15, "isotope": "2H", "quadrupole_coupling_size_MHz": 0.18, "highest_NQR_line_MHz": 0.141}, "S1": {"Vzz_1e21_V_per_m2": -6.6, "asymmetry": 0.7, "isotope": "33S", "quadrupole_coupling_size_MHz": 11.1, "highest_NQR_line_MHz": 5.97}, "S2": {"Vzz_1e21_V_per_m2": -4.59, "asymmetry": 0.95, "isotope": "33S", "quadrupole_coupling_size_MHz": 7.7, "highest_NQR_line_MHz": 4.39}, "I": {"Vzz_1e21_V_per_m2": -214, "asymmetry": 0.11, "Vzz_axis": "at 87° to its shortest bond (to O)", "isotope": "127I", "quadrupole_coupling_size_MHz": 3552, "highest_NQR_line_MHz": 1063}, "O1": {"Vzz_1e21_V_per_m2": 12.8, "asymmetry": 0.17, "isotope": "17O", "quadrupole_coupling_size_MHz": 7.91, "highest_NQR_line_MHz": 2.36}, "O2": {"Vzz_1e21_V_per_m2": 14.9, "asymmetry": 0.74, "isotope": "17O", "quadrupole_coupling_size_MHz": 9.21, "highest_NQR_line_MHz": 2.54}, "O3": {"Vzz_1e21_V_per_m2": 15.8, "asymmetry": 0.82, "isotope": "17O", "quadrupole_coupling_size_MHz": 9.76, "highest_NQR_line_MHz": 2.66}, "O4": {"Vzz_1e21_V_per_m2": 12.0, "asymmetry": 0.06, "isotope": "17O", "quadrupole_coupling_size_MHz": 7.4, "highest_NQR_line_MHz": 2.22}, "O5": {"Vzz_1e21_V_per_m2": 13.3, "asymmetry": 0.46, "isotope": "17O", "quadrupole_coupling_size_MHz": 8.22, "highest_NQR_line_MHz": 2.38}, "O6": {"Vzz_1e21_V_per_m2": 16.5, "asymmetry": 0.76, "isotope": "17O", "quadrupole_coupling_size_MHz": 10.2, "highest_NQR_line_MHz": 2.81}, "O7": {"Vzz_1e21_V_per_m2": 12.1, "asymmetry": 0.03, "isotope": "17O", "quadrupole_coupling_size_MHz": 7.48, "highest_NQR_line_MHz": 2.24}, "O8": {"Vzz_1e21_V_per_m2": 13.8, "asymmetry": 0.38, "isotope": "17O", "quadrupole_coupling_size_MHz": 8.53, "highest_NQR_line_MHz": 2.49}}}, "structure": {"cell": {"a": 11.645, "b": 6.234, "c": 9.347, "beta": 106.28}, "sites": [["H", "4e", 0.0908, 0.1802, 0.3169], ["S", "4e", 0.1124, 0.5114, 0.3731], ["S", "4e", 0.3888, 0.0993, 0.3186], ["I", "4e", 0.3344, 0.5848, 0.2559], ["O", "4e", 0.0152, 0.0428, 0.1805], ["O", "4e", 0.1404, 0.229, 0.9007], ["O", "4e", 0.1572, 0.5682, 0.2324], ["O", "4e", 0.1804, 0.6244, 0.5003], ["O", "4e", 0.2982, 0.5624, 0.8266], ["O", "4e", 0.3164, 0.229, 0.703], ["O", "4e", 0.4465, 0.2057, 0.4552], ["O", "4e", 0.469, -0.0044, 0.2398]], "relaxed_in": "r²SCAN+rVV10", "starting_structure": "a calculated one from the Materials Project"}, "ground_state": {"method": "r²SCAN+rVV10", "program": "dft", "energy_above_hull_meV_per_atom": 0, "magnetic_order": "none"}, "notes_on_the_results": {"notes": ["Among the atoms of I, Vzz lies along 2 different directions.", "By Löwdin's projections, I's p orbital along the axis of Vzz holds 1.97 electrons, and the two across it 0.77 each on average. These counts move charge from anions to cations, so they compare only between sites with like neighbours, and to about 0.03 electron. In our tests such counts followed large changes of a gradient, but not always those of about 10%.", "Where the asymmetry is near 1, Vzz's sign and axis say little."]}, "run_times": {"this_property": ["r²SCAN+rVV10 single point with electric field gradients (48 atoms, 60 k-points): 28 s on 16 vCPUs (AMD EPYC).", "r²SCAN+rVV10 single point (48 atoms, 60 k-points): 37 s on 16 vCPUs (AMD EPYC).", "Together these used 17 vCPU-minutes."]}}